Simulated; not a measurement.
{"film": "amorphous In–Ga–Zn oxide (In:Ga:Zn = 3:1:1)", "defect": "one added H", "series": "Added H atoms in amorphous In–Ga–Zn oxide (In:Ga:Zn = 3:1:1), from site to site", "method": "Plane-wave PAW DFT in our DFT code, at the one k-point (¼, ¼, ¼) and at the film's own fixed lattice. r²SCAN found the structures, with the middle of a smooth cutoff at 330 eV in the searches and then at 540 eV. HSE06, DD-PBE0 and HISS are single points at those structures, at 510 eV. DD-PBE0 has 1/ε∞ = 0.26 of exact exchange, by the film's calculated ε∞, and HISS is a double range-separated hybrid. An even number of electrons was relaxed without spin, and then tested for a lower magnetic state in r²SCAN, but in the hybrids only at saddles with a narrow gap. \"HSE06, relaxed\" is no single point, but has each structure converged again in HSE06. At each charge DFT relaxed starting structures about the site, and for a full shell that stayed there a learned potential proposed more. The lowest form at the site was taken, which needn't be the lowest in the cell. Where hops were searched, it then settled, step by step, into any lower minimum that it reaches with its electrons kept, either over less than 0.2 eV or, if that minimum is no hop away, by a way no higher than its lowest hop. Values are for the settled form unless they say otherwise. H was searched throughout one sphere, of radius 3.5 Å about an O, so its forms lie at different places. At +1 it's a hydroxyl. At −1 it was searched as H⁻ on metal, and separately as a hydroxyl beside two electrons that metals trap within 4.2 Å of the H, and a level takes the lower of those in each method unless it says otherwise. That second search mostly began by drawing two metals together as the O between them made way. It had no learned potential, hops or settling, so how fast its form arises is unknown, and charge 0 wasn't started from it. A formation energy has the Fermi level at the conduction edge, counts O from ½O₂ and H from ½H₂ at rest, and has Kumagai and Oba's correction for a charge's images. A level (q/q′) is the Fermi level at which those charges tie. Levels are counted from the same method's conduction edge in the perfect cell, with its atoms at rest, so a negative one is in the gap and a positive one in the band. That edge is at Γ, from a 2×2×2 mesh. Electrons that spread over more than a quarter of the atoms are the band's, and give no value. Atoms' shares and charges, lengths and harmonic wavenumbers are r²SCAN's. A free energy adds the ideal gas and three modes for each atom that comes or goes, and no other change in the film's vibrations or edges. To see whether the glass itself had relaxed, each full shell's form was undone, with any missing O put back in the best of up to 25 holes. A form one hop away wasn't, and may include such a gain. It's the end of one of the lowest few hops, and others may end lower. In, Ga and Zn count as bonded to O within 2.65, 2.35 and 2.5 Å, and to H within 2.45, 2.2 and 2.25. A bond to O is broken or made if it passes that by 0.15 Å on both sides. Coordinates are in Å from the O, the vacant site, the H or the middle of two H.", "film's_making": "The film is modelled by 8 cubic, periodic and stoichiometric cells of 168 atoms, with no surface and no hydrogen of their own. A learned potential cooled each from a melt, at 10 K/ps from 1,900 to 700 K, at no pressure. r²SCAN relaxed the cells to zero pressure, though a cube keeps a shear stress of about 1 GPa, and aged them: it put a vacancy (neutral, and +2) or a proton at each O, or a hydride beside each metal atom, relaxed, undid that and relaxed again, and kept any form that was over 0.04 eV lower with no O–O or metal–metal bond. A wider search can still find lower ones. A sputtered or ALD film isn't made so, and its structure may differ.", "known_errors": "At 34 sites r²SCAN's search was repeated with twice the effort and another seed. Of their 60 forms, 49 kept their energy within 0.05 eV. Seven came out lower, by up to 0.4 eV (about 30% of r²SCAN's gap), and four higher, by up to 0.75. Forms in five compositions were relaxed again in cells eight times as large, in r²SCAN at the lower cutoff and with no new search. Some bare vacancies then gave their electrons to the band, and fell by 0.4 to 1.5 eV (30% of r²SCAN's gap or more), so the small cell can hold forms that a film wouldn't. They were all three neutral ones whose filled level lay within 0.3 eV of the conduction edge, three of 13 from there to 0.7, and seven of nine at +1 within 0.6, but none of 13 deeper forms. With electrons kept at the defect, 39 levels moved by 0.05 eV (root mean square; 4% of that gap), and 81 formation energies by 0.06, but 20 others, in which more than five atoms move over 0.5 Å, by 0.18 (15%). At the same structures, 16 r²SCAN levels differed in VASP by 0.04 eV, and 40 formation energies by 0.07 (root mean squares; 3 and 5% of the gap). From each method's conduction edge, 29 levels lay on average 0.57 eV higher in r²SCAN than in the RPA with G₀W₀'s edge, and 0.40 higher in HSE06 (19 and 14% of G₀W₀'s gap). DD-PBE0's and HISS's differed from the RPA's by 2 and 5% of it (root mean squares), though their gaps are 17% wider. Those tests were made before the hydroxyl was searched at −1. With about twice the starts its energy stayed within 0.05 eV at 17 of 24 sites, fell at six, by up to 0.3 eV (about 25% of r²SCAN's gap), and rose at one, by 0.4. A site then also starts from the whole cell's other minima, which lowered about one in eight, by a median of 0.3 eV and up to 1.2. Others may be missed by as much. In cells eight times as large, 20 forms with two electrons trapped beside one H were relaxed again too. Five of the nine whose filled level lay over r²SCAN's conduction edge or within 0.3 eV of it gave them to the band, but none of 11 deeper ones. With their electrons kept, their levels moved by 0.05 eV (root mean square; 3% of r²SCAN's gap). With the hydroxyl, 13 r²SCAN levels differed in VASP by 0.02 eV (2% of the gap), and 11 lay on average 0.57 eV over the RPA's, HSE06's 0.36 over, DD-PBE0's 0.04 under and HISS's 0.06 over (19, 12, 1 and 2% of G₀W₀'s gap). The correction for images puts its whole charge at the H, which by a model of two point charges lowers its level by about 0.02 eV.", "lab_check": "We found no measured thermodynamic level or formation energy of this defect in an amorphous film, so those and their trends with composition are unchecked. r²SCAN and HSE06 make H a shallow donor in crystalline ZnO, In₂O₃ and β-Ga₂O₃, as H or muonium is observed to be, while DD-PBE0 and HISS put its (+1/−1) level 0.3 eV under β-Ga₂O₃'s conduction edge. In dense amorphous InGaZnO₄ each method makes the lowest H⁺ stabler than the lowest H⁻ up to the conduction edge, in all eight cells, and in HSE06 no neutral atom was stable at any of 58 sites, as measured carriers and muons imply. A hydroxyl beside two trapped electrons, which was searched after that check, is stabler than the cell's lowest H⁺ at the edge in one of them in DD-PBE0 and HISS, and in none in r²SCAN or HSE06. With no bar set, H⁻'s filled level there (at the 50 or so sites where it stood out from the valence band) was on average 27% shallower in HSE06 than a measured state that grows with H but may be OH's, and 3 to 6% deeper in HISS and DD-PBE0. Five of hydrogen's harmonic wavenumbers in crystalline ZnO and In₂O₃ were 5.3% from measured ones in r²SCAN (root mean square, with the stretches' anharmonicity taken out), which just misses our bar of 5%. HSE06's gap of amorphous InGaZnO₄ is 21% under measured ones, and DD-PBE0's and HISS's are 8 to 9% over.", "cell": {"atoms": "In42 Ga14 Zn14 O98", "side_Å": 13.01, "film's_density_g/cm³": 6.27}, "site": "cell 1, site 95, an O that was chosen at random, apart from its cell's others", "cell's_gap_eV": {"r²SCAN": 1.2, "HSE06": 2.21, "DD-PBE0": 3.0, "HISS": 3.12, "HSE06, relaxed": 2.32}, "calculated_static_permittivity_in_the_correction": 13.9, "charges": [{"charge": "+1", "starting_structures": "53, of which 7 went to another place or bonding", "hydrogen_is": "a hydroxyl", "hydrogen": [{"nearest_O_Å": 0.965, "next_O_Å": 2.69, "between_those_O_Å": 3.34, "nearest_O's_metals": "Zn at 1.99 Å (4 O), Zn at 2.06 Å (4 O), In at 2.35 Å (6 O)", "Bader_charge_e": 0.6}], "from_the_chosen_site_Å": 3.29, "film's_change": {"furthest_move": "Ga by 1.49 Å", "move_over_0.5_Å": "1 Ga and 2 O", "bonds_broken": "1 In–O and 1 Ga–O", "bonds_made": "1 In–O and 1 Ga–O"}, "atoms_within_3.5_Å_xyz": "H 0.00 0.00 0.00; O 0.88 -0.28 0.27; Zn 2.17 -1.05 -1.04; Zn 2.24 1.11 0.96; O -1.26 2.22 0.82; O -0.54 -2.24 -1.70; O -0.93 -0.85 2.58; O -1.36 0.63 -2.46; Ga -1.97 -1.13 -1.89; Zn -1.28 1.01 2.47; In 1.24 -1.49 2.26; O -2.94 -0.83 -0.33; Ga 0.07 -3.41 -0.31; O 2.20 0.25 2.65", "H's_wavenumbers_cm⁻¹": [3752, 693, 650], "formation_energy_eV": {"r²SCAN": -1.33, "HSE06": -1.24, "DD-PBE0": -0.91, "HISS": -1.05, "HSE06, relaxed": -1.2}, "of_which_the_images'_correction_in_r²SCAN_eV": 0.08}, {"charge": "0", "searched_without": "any start from the hydroxyl beside trapped electrons, which with one electron may be a form too, and the lowest", "starting_structures": "2, of which 2 gave electrons to the conduction band", "no_form": "r²SCAN found none here, and the hybrids weren't tried."}, {"charge": "−1", "searched_as": "H⁻ on metal", "starting_structures": "45, of which 11 went to another place or bonding and 13 gave electrons to the conduction band", "hydrogen_is": "H on metal", "hydrogen": [{"nearest_O_Å": 2.494, "its_metals": "Zn at 1.70 Å (3 O), In at 1.88 Å (5 O)", "Bader_charge_e": -0.48}], "from_the_chosen_site_Å": 4.75, "film's_change": {"furthest_move": "O by 1.06 Å", "move_over_0.5_Å": "1 O and 1 Zn", "bonds_broken": "1 Zn–O", "bonds_made": "1 Zn–O"}, "atoms_within_3.5_Å_xyz": "H 0.00 0.00 0.00; Zn 0.61 -1.32 0.87; In -1.38 1.18 0.47; Zn 1.76 0.12 -1.46; O 2.39 -0.69 0.18; O 0.03 -2.45 -0.60; O -0.20 2.33 -1.01; O 0.26 -0.30 -2.58; In -1.48 -1.46 -1.69; O -0.10 1.93 2.00; O -2.28 0.43 -1.55; O -2.31 -0.44 1.52; O 0.30 -1.29 2.75; In -0.81 1.56 -2.79; In 3.16 1.17 0.86", "H's_wavenumbers_cm⁻¹": [1647, 959, 644], "highest_filled_Kohn–Sham_level_with_over_8%_on_H,_where_near_or_over_the_valence_edge_eV": {"r²SCAN": -0.77, "HSE06": -1.64, "DD-PBE0": -2.41, "HISS": -2.41, "HSE06, relaxed": -1.69}, "formation_energy_eV": {"r²SCAN": 1.53, "HSE06": 1.34, "DD-PBE0": 0.99, "HISS": 0.88, "HSE06, relaxed": 1.31}, "of_which_the_images'_correction_in_r²SCAN_eV": 0.09, "to_add_for_a_free_energy_eV": {"for its H, against 0.05 bar of H₂": {"100 °C": 0.32}}}, {"charge": "−1", "searched_as": "a hydroxyl beside two trapped electrons", "starting_structures": "97, of which 69 gave electrons to the conduction band, 10 went to another place or bonding and 5 trapped their charge elsewhere in the film", "hydrogen_is": "a hydroxyl", "hydrogen": [{"nearest_O_Å": 0.974, "next_O_Å": 2.0, "between_those_O_Å": 2.86, "nearest_O's_metals": "Ga at 1.90 Å (4 O), Zn at 2.00 Å (4 O)", "Bader_charge_e": 0.61}], "trapped_electrons": {"of_the_highest_filled_level": "In with 4 O has 28% (and gains 0.79 e), Ga with 4 O has 11% (and gains 0.28 e)", "closest_of_those_metals": "In–Ga at 2.91 Å, against 3.39 in the perfect film"}, "from_the_chosen_site_Å": 3.26, "film's_change": {"furthest_move": "O by 3.28 Å", "move_over_0.5_Å": "4 O, 2 Zn and 2 In", "bonds_broken": "4 In–O, 2 Ga–O and 2 Zn–O", "bonds_made": "5 In–O and 3 Zn–O"}, "atoms_within_3.5_Å_xyz": "H 0.00 0.00 0.00; O 0.16 -0.91 -0.30; O -1.31 1.29 0.78; Ga -1.41 -1.47 -1.21; O 1.67 1.93 0.71; Zn 1.84 -1.68 -1.05; Ga 0.02 2.34 1.51; Zn -1.37 0.05 2.44; O -1.38 -0.13 -2.50; Zn 2.62 0.30 1.35; O 1.67 -0.89 2.46; O -2.91 -1.48 -0.16; O -1.17 -1.80 2.64; O 3.32 -0.96 -0.02", "H's_wavenumbers_cm⁻¹": [3567, 940, 623], "trapped_electrons'_Kohn–Sham_level_eV": {"r²SCAN": -0.05, "HSE06": -0.51, "DD-PBE0": -1.22, "HISS": -0.92, "HSE06, relaxed": -0.63}, "formation_energy_eV": {"r²SCAN": 1.03, "HSE06": 0.81, "DD-PBE0": 0.46, "HISS": 0.41, "HSE06, relaxed": 0.78}, "of_which_the_images'_correction_in_r²SCAN_eV": 0.05, "relaxed_at_+1,_in_r²SCAN_at_the_lower_cutoff": {"over_the_form_given_at_+1_eV": 0.72, "film's_furthest_atom_from_its_first_place_Å": 2.71}}], "level_(+1/−1)_from_the_conduction_edge_eV": {"r²SCAN": 1.18, "HSE06": 1.02, "DD-PBE0": 0.69, "HISS": 0.73, "HSE06, relaxed": 0.99}, "that_level_with_each_form_at_−1_eV": {"searched as H⁻ on metal": {"r²SCAN": 1.43, "HSE06": 1.29, "DD-PBE0": 0.95, "HISS": 0.96, "HSE06, relaxed": 1.25}, "searched as a hydroxyl beside two trapped electrons": {"r²SCAN": 1.18, "HSE06": 1.02, "DD-PBE0": 0.69, "HISS": 0.73, "HSE06, relaxed": 0.99}}, "stable_charge_at_the_conduction_edge,_before_any_hop": {"r²SCAN": "+1", "HSE06": "+1", "DD-PBE0": "+1", "HISS": "+1", "HSE06, relaxed": "+1"}, "those_methods_agree_on_it": true, "notes": ["At charge +1, the film doesn't go back once the defect is undone, but in r²SCAN stays 0.42 eV over where it began.", "In the first form at −1, it settled outside the places or the bonding that were searched, and the values are for where it went.", "In the first form at −1, the film doesn't go back once the defect is undone, but in r²SCAN stays 0.32 eV over where it began.", "In the second form at −1, in r²SCAN, the highest filled level lies over the conduction edge or within 0.3 eV of it, so in a larger cell the band may take its electrons.", "In the second form at −1, a start whose charge was trapped further off, and so doesn't count as this defect's, lay 0.1 eV lower in the search.", "In the second form at −1, the film doesn't go back once the defect is undone, but in r²SCAN stays 0.78 eV over where it began."], "note_on_the_runs": "A run of rough relaxations has up to four, with the time of all and the steps of the longest.", "run_times": ["rough r²SCAN relaxations of a search, in our DFT code, 31 runs (168 to 169 atoms): 60 to 546 s each on 8 vCPUs (AMD EPYC).", "relaxations with a learned potential, and not DFT, 2 runs (169 atoms): 9 to 10 s each on one shared H100.", "rough r²SCAN relaxations of a search, in our DFT code, 30 runs (168 to 169 atoms): 85 to 2,101 s each on 4 vCPUs (AMD EPYC, AMD EPYC 9755, Intel Xeon).", "r²SCAN relaxation and single point, in our DFT code, 6 runs (168 to 169 atoms): 159 to 387 s each on 8 vCPUs (AMD EPYC, Intel Xeon).", "single points in HSE06, DD-PBE0, HISS, with the search for lower states, in our DFT code, 2 runs (169 atoms): 43 to 59 s each on one H100.", "HSE06 relaxation and single point, in our DFT code, 2 runs (169 atoms): 29 s each on one H100.", "r²SCAN force constants by finite differences, in our DFT code, 3 runs (169 atoms): 261 to 847 s each on 8 vCPUs (AMD EPYC, Intel Xeon).", "single points in HSE06, DD-PBE0, HISS, with the search for lower states, in our DFT code, 2 runs (168 to 169 atoms): 39 to 65 s each on one H200.", "HSE06 relaxation and single point, in our DFT code, 2 runs (168 to 169 atoms): 21 to 32 s each on one H200.", "the molecule H₂ in each method, in our DFT code (2 atoms): 46 s on one H200.", "r²SCAN relaxation and single point, in our DFT code (168 atoms): 18 s on one H200.", "single points in r²SCAN, HSE06, DD-PBE0, HISS, with the search for lower states, in our DFT code (168 atoms): 128 s on one H200.", "single points in HSE06, with the search for lower states, in our DFT code (168 atoms): 41 s on one H200."]}